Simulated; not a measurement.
{"formula": "Sc3NiGa3", "space_group": "C2/m", "property": "plasma frequency and Fermi velocity", "method": {"name": "r²SCAN", "program": "The DFT code and BoltzTraP2 26.3.1", "known_error": "In our tests on 28 metals, its plasma frequencies missed the measured ones by 13% in the median and were mostly too high, most of all in the magnets Fe and FeSn, at 1.7 and 2.6 times the measured."}, "notes": ["BoltzTraP2 interpolated the bands from 614 irreducible k-points. The sums over the Fermi surface are at 300 K, without spin–orbit coupling. The plasma frequency is Drude's, unscreened. All electrons are taken to have one mean free path λ, which isn't calculated. Correlations that make electrons heavier are left out."], "structure": {"cell": {"a": 9.976, "b": 4.048, "c": 13.334, "beta": 109.38}, "sites": [["Sc", "4i", 0.0302, 0, 0.3837], ["Sc", "4i", 0.1028, 0, 0.9226], ["Sc", "4i", 0.2371, 0, 0.2345], ["Ni", "4i", 0.2563, 0, 0.6097], ["Ga", "4i", 0.3572, 0, 0.4592], ["Ga", "4i", 0.3854, 0, 0.9232], ["Ga", "4i", 0.4722, 0, 0.7648]], "relaxed_in": "r²SCAN", "starting_structure": "a calculated one from the Alexandria database"}, "values": {"plasma_frequency_eV": 2.82, "rms_fermi_velocity_1e5_m_per_s": 3.36, "resistivity_times_mean_free_path_1e-16_ohm_m2": 22.6, "lowest_plasma_frequency_eV": 1.76, "highest_plasma_frequency_eV": 3.93, "resistivity_times_mean_free_path_along_best_axis_1e-16_ohm_m2": 12.1, "resistivity_times_mean_free_path_along_worst_axis_1e-16_ohm_m2": 49.0}, "ground_state": {"method": "r²SCAN", "program": "dft", "energy_above_hull_meV_per_atom": 13, "magnetic_order": "none"}, "notes_on_the_results": {"notes": ["The plasma frequency is 3.93 eV along b, 2.29 at 2° from a and 1.76 at 2° from the normal to the ab plane, with a root mean square of 2.82. On their own k-mesh, these sums have 0.49 states per eV and atom at the Fermi level.", "The resistivity times λ is 12.1 × 10⁻¹⁶ Ω m² along b, 33.4 at 6° from a and 49.0 at 6° from the normal to the ab plane, with a harmonic mean of 22.6."]}, "run_times": {"this_property": ["r²SCAN single point with band energies, 5 runs (14 atoms, 200 k-points): from 18 s (bands at 82 k-points) to 41 s (bands at 320 k-points) on 16 vCPUs (AMD EPYC), summing to 2.4 min.", "BoltzTraP2, band interpolation and Boltzmann transport, 3 runs (14 atoms, 11 bands): from 4 s (82 irreducible k-points) to 5 s (614 irreducible k-points) on 4 vCPUs (AMD EPYC), summing to 13 s.", "Together these used 40 vCPU-minutes."]}}